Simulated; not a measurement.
{"formula": "La5SnGe2", "space_group": "I4/mcm", "property": "magnetic moments under pressure", "method": {"name": "r²SCAN, from cells of slightly less and more volume with the shape and atoms relaxed, at 0 K", "program": "dft", "known_error": "In our tests of r²SCAN on three strongly magnetic metals, the net moment's fall with pressure was within 12% of the measured one in two of them, but three times too small in YFe₂, and in 29 crystals whose d ln m/d ln V was 1 or more, another meta-GGA found no magnetic order in half, and typically differed by a factor of two in the rest."}, "notes": ["The values leave out spin–orbit coupling.", "The remaining notes are on the crystal's structure and ground state.", "r²SCAN can give a metal moments that are too large, or that the real one lacks, and can choose the wrong order."], "structure": {"cell": {"a": 8.372, "c": 14.426}, "sites": [["La", "4c", 0, 0, 0], ["La", "16l", 0.1576, 0.6576, 0.1406], ["Sn", "4a", 0, 0, 0.25], ["Ge", "8h", 0.3523, 0.8523, 0]], "relaxed_in": "r²SCAN", "starting_structure": "a calculated one from the Alexandria database"}, "values": {"log_moment_slope_with_log_volume": 0.91, "hydrostatic_bulk_modulus_GPa": 46.1}, "ground_state": {"method": "r²SCAN", "program": "dft", "energy_above_hull_meV_per_atom": 14, "magnetic_order": "ferromagnetic", "kind_of_order_is_decided_in_this_method": false}, "notes_on_the_results": {"notes": ["With 2% less and more volume (steps of 0.02 in ln V), and the shape and atoms relaxed, in the same magnetic order, the pressure changes by +0.94 and −0.90 GPa, which is a bulk modulus of 46.1 GPa. Each 1% of volume changes a by 0.30% and c by 0.40%.", "The integral of the spin density's size, which is 0.39 μB per atom, changes by −1.91% when squeezed and by +1.71% when stretched, so d ln m/d ln V is 0.91. The net moment changes by −0.051 and +0.042 μB per formula unit."]}, "run_times": {"this_property": ["r²SCAN relaxation in a fixed cell, 5 runs (16 atoms, 200 k-points, spin-polarised): from 36 s (2 steps) to 78 s (3 steps) on 16 vCPUs (AMD EPYC), summing to 4.8 min."]}}